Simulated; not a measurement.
{"formula": "Hf3Zr3FeSn2", "space_group": "P-62m", "property": "phonon-limited electrical resistivity", "method": {"name": "An attempt at harmonic phonons and their coupling to the electrons by linear response in r²SCAN, without spin–orbit coupling, and then at the Boltzmann equation, whose result our own script scales to the converged plasma energy", "program": "dft", "known_error": "In our tests it gave 0.35 to 1.6 times the measured resistivities of 37 compounds, and typically 0.85 times."}, "notes": ["Hf and Zr are ordered here on sites with like surroundings, over which a real sample may mix them at random. The resistivity is the ordered model's. Scattering by disorder is left out, and can far outweigh the phonons', so the disordered alloy's may be many times higher.", "Spin fluctuations are left out, and if they are strong here they would add to the resistivity.", "The remaining notes are on the crystal's structure and ground state.", "r²SCAN puts the magnetic metals Cr, Fe and Co too low in energy beside many of their compounds, so one that has been made can seem unstable, most of all where that element is among its competing phases.", "r²SCAN can give a metal moments that are too large, or that the real one lacks, and can choose the wrong order."], "caution": "Some of these results are doubtful; see the notes after them.", "structure": {"cell": {"a": 7.891, "c": 3.537}, "sites": [["Hf", "3f", 0.2393, 0, 0], ["Zr", "3g", 0.6069, 0, 0.5], ["Fe", "1b", 0, 0, 0.5], ["Sn", "2c", "1/3", "2/3", 0]], "relaxed_in": "r²SCAN", "starting_structure": "a calculated one from the Open Quantum Materials Database"}, "values": {"resistivity_300K_microohm_cm": null}, "ground_state": {"method": "r²SCAN", "program": "dft", "energy_above_hull_meV_per_atom": 25, "magnetic_order": "antiferromagnetic"}, "notes_on_the_results": {"notes": ["No value is given. The ground state has moments, which a run in PBEsol didn't keep, and this calculation is of the crystal without them.", "The run's numbers follow all the same. They may be far off.", "The DFT code relaxed the crystal again in r²SCAN, where its volume is 0.7% smaller and its cell's proportions change by 4%. Linear response gave its harmonic phonons and their coupling to the electrons, on a mesh that stands for a supercell 14 Å wide. The electrons' smearing of 0.4 eV, with which the phonons were calculated, can hide a weak charge-density wave. For the sums over the Fermi surface, the phonons and their coupling were interpolated onto a much denser mesh.", "By the Boltzmann equation, phonons give a perfect crystal 89.4 μΩ cm at 300 K, as the inverse of its mean conductivity. It is 280 in the plane of a and b, and 37.9 along c.", "Carriers, in r²SCAN: a plasma energy of 3.51 eV, 0.91 states per eV per atom at the Fermi level, and a root mean square speed of 0.33 × 10⁶ m/s. The plasma energy is a root mean square over directions. It is 1.80 in the plane of a and b, and 5.53 along c.", "Scattering: λ = 0.79, and λ_tr = 0.97 with each collision counted by how much it turns the current. Half of λ_tr comes from phonons under 10.5 meV. The lifetime, by Drude's formula, is 4.44 fs.", "In μΩ cm, the resistivity is 1207 λ_tr over the square of the plasma energy in eV, times 0.98 for how fully 300 K excites the phonons, and times 0.96 for the rest: the current favours the states that scatter least, and the bands change within kT of the Fermi level. With only the temperature and the phonons' excitation changed, as in Ziman's formula, it rises by 0.350% per K at 300 K, and falls to 17.2 μΩ cm at 77 K, where that formula errs high. Half of the resistivity at 77 K comes from phonons under 9.3 meV.", "The mean free path, weighted by the current, is 1.73 nm. That is so short that a real crystal's resistivity would begin to saturate, below this value. A square wire 8 nm wide along c, the best of three directions at right angles, would have 41.4 μΩ cm, if its walls scatter every electron diffusely. Wires in other directions may differ: in our two tests on cubic metals, they gave up to 7% more in NiAl, and about twice as much in ReO₃.", "By Drude's formula, the resistivity is scaled from the plasma energy on the Fermi surface's mesh to the converged one. The mean free path isn't scaled, and its change with the mesh isn't given. With an eighth of the points on the mesh for the Fermi surface, the resistivity comes out within 1%, and the wire's differs by 1%. The density of states on the mesh for the Fermi surface is 3% below the converged one, so λ is probably about as much too low. The figure that is given for the states at the Fermi level is the converged one, and not the mesh's. The phonons' own mesh wasn't refined.", "The remaining notes are on the crystal's structure and ground state.", "In its magnetic order, a distortion strains the crystal by up to 0.5% and shifts atoms by up to 0.09 Å, which is averaged out in the structure that is given."]}, "run_times": {"this_property": ["r²SCAN single point, 2 runs (9 atoms): 18 s (63 k-points) and 49 s (686 k-points) on 4 vCPUs (Intel Xeon).", "r²SCAN relaxation (9 atoms, 275 k-points, 6 steps): 66 s on 4 vCPUs (Intel Xeon).", "r²SCAN DFPT electron–phonon coupling with its ground state, Boltzmann resistivity and Eliashberg equations (9 atoms, 128 k-points, 16-point q-mesh, 3,456-point fine k- and q-mesh): 12 min on 60 vCPUs (Intel Xeon).", "Together these used 12 vCPU-hours."]}}